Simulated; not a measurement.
{"film": "amorphous In₂O₃", "defect": "two H in an oxygen vacancy", "method": "Plane-wave PAW DFT in VASP 6.6.1, with the potentials In_d, Ga_d_GW, Zn, O and H, at 450 eV, in a periodic amorphous cell of about 72 metal atoms, made self-consistent at the one k-point (¼, ¼, ¼). Each run begins with a rough one in PBEsol, which in a charged cell gives a BRMIX warning, as it starts from neutral atoms. Every run is a single point at a structure that r²SCAN relaxed in our DFT code, in a cell that a learned potential had quenched. A defect's structure is a minimum from a search about one site. It needn't be the lowest there, nor its charge the stable one. The cell has one defect for about 100 O, and a uniform background cancels any charge. Its O are matched to the perfect film's by the least movement, which also names any vacant site, and a distance from the defect is from the nearest of that site and its H. r²SCAN and LAK are meta-GGAs, and HSE06 is a screened hybrid. A shift is a core electron's binding energy, as XPS sees it, less its element's mean in the perfect cell. An initial-state shift has no hole, and is that of the depth of r²SCAN's 1s level, for the metals too. A shift with the hole comes from the cost in total energy of taking an electron from one atom's O 1s, In 3d, Ga 2p or Zn 2p shell and out of the cell, while the valence electrons relax, without spin, and the atoms and the other core electrons are held. That cost less the 1s level's depth is set against its mean over eight O, or two atoms of that metal, drawn at random from the perfect cell, and the difference is added to the initial-state shift. A defect's cell is aligned with the perfect one on the levels of the half of the atoms that lie furthest from the defect. The atoms described are any hydroxyl's O, the nearest metal to any H on metal and, where electrons are trapped, the nearby metal or pair of metals whose spheres gain most s electrons in r²SCAN. Beside an H, those must also match the metals that hold the electrons in our DFT code. If that leaves no O or no metal, the most changed one is added, which is that within 4 Å whose 1s level the defect moves most, up or down. In, Ga and Zn count as bonded to O within 2.65, 2.35 and 2.5 Å, and to H within 2.45, 2.2 and 2.25, and H to O within 1.3.", "film's_making": "The film is modelled by 7 cubic, periodic and stoichiometric cells of 180 atoms, with no surface and no hydrogen of their own. A learned potential cooled each from a melt, at 30 K/ps from 1,900 to 700 K, at no pressure. Most compositions were cooled more slowly, but those like this one then tend to crystallise. 5 more of this film's cells were dropped for beginning to crystallise. r²SCAN relaxed the cells to zero pressure, though a cube keeps a shear stress of about 1 GPa, and aged them: it put a vacancy (neutral, and +2) or a proton at each O, or a hydride beside each metal atom, relaxed, undid that and relaxed again, and kept any form that was over 0.04 eV lower with no O–O or metal–metal bond. A wider search can still find lower ones. A sputtered or ALD film isn't made so, and its structure may differ.", "known_errors": "An initial-state shift can have the wrong sign beside a defect: in our first 450 or so defects, r²SCAN's hole added 0.4 to 1.0 eV at a hydroxyl, and took 0.3 to 1.0 eV from a metal with trapped electrons, 0.2 ± 0.1 from a hydride's metal and 0.1 ± 0.2 from an O beside a vacancy. Beside a charged defect that was alone, with no free carriers, the shifts would be roughly 0.2 eV higher for each positive charge and lower for each negative one, which can be 100% of them, and that isn't added. The few drawn atoms leave the zero of the shifts with a hole unsure by about 0.04 eV, or 8% of a shift of 0.5 eV. In five defects' cells, a cutoff of 600 eV or four k-points moved r²SCAN's shifts by at most 0.01 eV, or 2% of their mean size. Between gases, such shifts were within about 5% of those of PySCF with all electrons, though each metal had only two or three gases. No larger cell was tried, and no second code has repeated a film.", "lab_check": "Against hydroxyls' measured O 1s shifts in eight crystalline hydroxides and oxyhydroxides, r²SCAN's were 14% (0.16 eV) off on average, mostly too small, which passes our bar of 25%. LAK's and HSE06's were 12% off. In amorphous InGaZnO₄, ZnGa₂O₄ and ZnAl₂O₄, seven separations of O 1s from a metal's line, less the same in that metal's own oxide, were 92% (0.23 eV) off in r²SCAN, which misses that bar, though the sources themselves scatter by 0.1 to 0.3 eV. The shifts of metal–metal bonds in GaSe and InSe had the right sign and were 33% too small, but are too few for a test. No shift at a vacancy or a hydride was checked.", "series": "XPS shifts: pairs of H in oxygen vacancies in amorphous In₂O₃", "cell": {"name": "cell 3, site 153", "atoms_with_no_defect": "In72 O108", "side_Å": 13.46, "film's_density_g/cm³": 6.77}, "charge": "+2", "hydrogen_is": "one H on metal and a hydroxyl", "metals_about_the_vacant_site_in_the_perfect_film": "In4", "atoms_within_4_Å_of_the_defect_or_described_below,_by_their_numbers_in_this_cell,_xyz_in_Å": "the vacant site: 0.10 -0.23 0.05; H 179: 0.00 0.00 0.00; H 180: 2.77 -0.05 0.22; O 177: 2.97 -0.95 0.53; In 65: 0.48 1.73 -0.21; O 156: 2.62 2.05 -0.29; In 69: -2.13 -0.15 0.71; O 155: 1.77 -0.07 -1.89; In 26: 0.01 -1.45 -2.02; O 121: 5.15 0.92 0.02; O 169: -1.87 -1.53 -1.03; In 24: 4.87 -0.85 1.56; O 106: -1.54 1.81 1.12; In 2: 2.98 -1.95 -1.62; In 48: 4.05 1.14 -1.79; In 52: 1.59 -0.93 2.55; O 83: -1.49 -1.86 1.66; O 154: 1.03 1.01 2.41; O 113: 1.21 -2.93 -1.14; O 90: -0.30 2.28 -2.18; O 167: -2.95 0.93 -1.09; O 178: 4.05 1.83 2.72; O 82: 3.52 -1.39 3.23; In 63: 4.35 2.88 0.94; O 122: 4.53 -0.79 -2.67; O 136: 1.24 -2.93 2.10; O 171: -0.53 -0.08 -3.59; In 49: -0.77 1.85 3.14; In 32: -2.09 1.31 -2.95; In 3: -2.49 -3.13 0.30; O 119: 0.41 3.87 -0.19; In 35: 1.21 1.28 -3.48; O 79: 6.41 -1.53 0.14", "atoms": [{"line": "O 1s of atom 177", "is": "a hydroxyl's O", "neighbours_(and_how_many_O_each_metal_has)": "In at 2.17 Å (6 O), In at 2.37 Å (6 O), In at 2.45 Å (5 O); H at 0.976 Å", "from_the_defect_Å": 0.98, "in_the_perfect_film": "In at 2.08 Å (6 O), In at 2.12 Å (5 O), In at 2.12 Å (6 O)", "moved_from_there_Å": 0.43, "initial-state_shift_in_r²SCAN_eV": 1.11, "of_which_the_change_from_the_perfect_film_eV": 1.4, "shift_with_the_hole_eV": {"r²SCAN": 1.76, "LAK": 1.93, "HSE06": 1.75}}, {"line": "In 3d of atom 65", "is": "the nearest metal to an H on metal", "neighbours": "O at 2.15, 2.18, 2.19 and 2.42 Å; H at 1.80 Å; nearest metal In at 3.19 Å", "from_the_defect_Å": 1.8, "in_the_perfect_film": "O at 2.10, 2.13, 2.17, 2.19, 2.34 and 2.59 Å; nearest metal In at 3.17 Å", "moved_from_there_Å": 0.16, "initial-state_shift_in_r²SCAN_eV": 0.52, "of_which_the_change_from_the_perfect_film_eV": 0.2, "shift_with_the_hole_eV": {"r²SCAN": 0.32, "LAK": 0.33, "HSE06": 0.31}}], "other_atoms_within_4_Å": {"columns": "the atom (and its neighbours), its distance from the defect in Å, its initial-state shift in r²SCAN, and the change in that from the perfect film, in eV", "rows": ["O 156 (In4) 2.17 -0.14 0.06", "In 69 (5 O and 1 H, was 6 O) 2.25 0.44 0.28", "O 155 (In4) 2.33 -0.41 0.32", "In 26 (5 O, was 6 O) 2.40 0.16 0.14", "O 121 (In4) 2.58 -0.28 0.00", "O 169 (In4) 2.59 0.10 0.24", "In 24 (6 O) 2.62 0.39 0.39", "O 106 (In4) 2.63 0.48 -0.04", "In 2 (6 O) 2.66 -0.04 0.33", "In 48 (6 O) 2.66 0.33 0.29", "In 52 (5 O) 2.76 0.40 0.13", "O 83 (In3) 2.79 -0.14 0.17", "O 154 (In3, was In4) 2.81 0.55 0.07", "O 113 (In3) 3.15 -0.13 0.09", "O 90 (In4) 3.17 -0.11 -0.02", "O 167 (In4) 3.28 0.08 -0.06", "O 178 (In3) 3.37 -0.01 0.00", "O 82 (In4) 3.38 0.28 -0.01", "In 63 (6 O) 3.40 -0.43 -0.02", "O 122 (In4) 3.47 0.38 0.37", "O 136 (In4) 3.57 0.09 -0.12", "O 171 (In4) 3.63 0.13 0.05", "In 49 (5 O) 3.73 0.12 -0.14", "In 32 (5 O) 3.85 -0.21 -0.02", "In 3 (5 O) 3.90 0.13 0.05", "O 119 (In4) 3.90 -0.02 -0.04", "In 35 (6 O) 3.90 -0.42 0.17", "O 79 (In4) 3.93 0.11 -0.05"]}, "initial-state_shifts_in_r²SCAN_of_the_cell's_106_O_other_than_a_hydroxyl's": {"mean_change_from_the_perfect_film_of_the_17_within_4_Å_eV": 0.06, "greatest_eV": {"here": 0.8, "at_the_same_sites_in_the_perfect_film": 0.77}, "number_over_+0.8_eV": {"here": 0, "at_the_same_sites_in_the_perfect_film": 0}}, "rough_addition_to_the_shifts_beside_the_defect_if_it_were_alone,_with_no_background_or_free_carriers,_as_a_point_charge_in_the_film's_calculated_static_permittivity_eV": 0.32, "mean_seconds_for_one_hole_on_16_vCPUs,_with_the_last_two_starting_from_r²SCAN's_orbitals": {"the start in PBEsol": 252, "r²SCAN": 406, "LAK": 568, "HSE06": 2183}, "run_times": ["r²SCAN ground state, with core levels and field gradients, in VASP, 2 runs (180 to 181 atoms): 461 to 559 s each on 16 vCPUs (Intel Xeon).", "single points with a core hole in r²SCAN, then LAK, then HSE06, in VASP, 2 runs (181 atoms): 3,053 to 3,768 s each on 16 vCPUs (AMD EPYC, Intel Xeon).", "LAK ground state, with core levels and field gradients, in VASP (181 atoms): 741 s on 16 vCPUs (Intel Xeon).", "HSE06 ground state, with core levels and field gradients, in VASP (181 atoms): 2,679 s on 16 vCPUs (Intel Xeon)."]}